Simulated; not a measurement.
{"subject": "a clean grain boundary", "material": "Ir (fcc)", "boundary": "Σ55 (9-52)[11-2] symmetric tilt boundary", "method": "Plane-wave PAW DFT in our DFT code, at 0 K, without vibrations or spin–orbit coupling. The cell is a periodic bicrystal of 148 atoms, with two equivalent boundaries about 14 Å apart. r²SCAN relaxed its atoms (to 0.01 eV/Å, from a shaken start in place of the program's test for saddles) and its third vector, with the other two held at r²SCAN's bulk lattice. The boundary's energy is the bicrystal's excess over the perfect crystal, on the same k-points in the plane. The work of separation is the energy to part one boundary into two faces in the same repeat, so it has no plastic work and no larger reconstruction. The faces are as the cut leaves them, and may keep part of the boundary. r²SCAN relaxed the faces on a coarser mesh, and their energy is on the bicrystal's. The values in PBEsol and RPBE are single points on r²SCAN's structures, scaled evenly to each method's own bulk volume. The bicrystal's mesh has 46 k-points, a Gaussian smearing of 0.15 eV is extrapolated to none, and the smooth cutoff's middle is 570 eV in r²SCAN, 450 eV in PBEsol and 450 eV in RPBE. The search for lower electronic states was on for these energies.", "search": "Potentials only proposed the structures. 2,894 trials, many with annealing, varied the grains' slide and the boundary's number of atoms, in one coincidence cell alone. Most ran on the learned potential NEP89, and the learned potential PET-MAD ranked the best. The first two searches, which were independent, ended on the same energy. r²SCAN relaxed 3 candidates, and this is the lowest that ended soundly, or the simplest within 0.003 J/m² plus 0.7% of it. The cut is the weakest that the potential found among 115 flat and wavy ones, with the two weakest compared in r²SCAN.", "lab_check": "This sort missed its lab check, of clean boundaries in metals. The median of three of our higher-energy boundaries stood for a polycrystal. The energies were measured hot, and ours are at 0 K. Works of separation are unchecked.", "our_tests": "These are of samples from all our crystals. Of 62 boundaries searched again, about three times as long and from other seeds, 4 fell by 3 to 5% in energy and no other by over 1%. In 30, grains 1.7 times as thick changed the energy by 1.3% on average (at most 6.5%), and the excess volume by 0.03 Å (10% of its mean). Relaxing 13 again, with no symmetry and the program's own tolerances and test for saddles, left 12 within 0.5%, while one grain of the other transformed. On six, VASP's r²SCAN was within 3% of our DFT code's in the work of separation, and in the energy within 4%, or 0.003 J/m² for a twin of 0.02.", "geometry": {"relation": "The upper grain is the lower one turned by 180° about the boundary's normal.", "disorientation_deg": 38.6, "lower_grain's_directions": {"x": "[11-2]", "y": "[4 10 7]"}, "r²SCAN_lattice_constants_A": [3.845, 3.845, 3.845], "in_series": ["symmetric tilt about [11-2], at 38.6° (the tilt angle, which is 0° on (1-10))"]}, "boundary_energy_J_m2": {"r²SCAN": 1.882, "PBEsol": 2.053, "RPBE": 1.716}, "work_of_separation_J_m2": {"r²SCAN": 4.58, "PBEsol": 4.85, "RPBE": 3.71}, "agreement": "The methods agree on the sign of the boundary's energy, and span 18% of r²SCAN's value. The methods agree on the sign of the work of separation, and span 25% of r²SCAN's value.", "r²SCAN_plain_faces": {"about": "r²SCAN relaxed the perfect crystal's slab, 14 Å thick or more and in its smallest repeat, at the flat cut on this plane that the potential found weakest. Where the grains' planes differ, it's the mean of their two slabs. The work to those faces is the work of that cleaving less the boundary's energy.", "work_of_cleaving_the_perfect_crystal_J_m2": 6.45, "work_of_separation_to_those_faces_J_m2": 4.57}, "r²SCAN_form": {"about": "A bond joins atoms within 3.28 Å. An atom is disturbed if its nearest shells, of twelve or more atoms, lie, as a root mean square, over a tenth of the shortest bond from their places in either grain. A hole's radius is the distance from its middle to the nearest nucleus. Counts are for one boundary.", "excess_volume_A3_per_A2": 0.39, "repeat_in_coincidence_cells": 1, "repeat's_area_A2": 77.5, "the_boundary's_plane_is": "no mirror or glide plane", "disturbed_atoms_per_nm2": 36.1, "net_bonds_missing_per_nm2": 25.8, "bonds_cut_in_separation_per_nm2": 33.5, "shortest_distances_A": {"bicrystal": {"Ir–Ir": 2.48}, "bulk": {"Ir–Ir": 2.72}}, "roomiest_hole's_radius_A": {"bicrystal": 2.28, "bulk": 1.92}}, "r²SCAN_sites": {"about": "The 12 most disturbed of the boundary's unlike sites, and then the bulk's.", "columns": ["element", "height_over_the_boundary_A", "in_each_repeat", "bonds", "shortest_bond_A", "mean_bond_A", "voronoi_volume_A3", "bader_charge_e"], "rows": [["Ir", 0.44, 1, 10, 2.55, 2.71, 15.5, -0.04], ["Ir", 0.43, 1, 10, 2.53, 2.68, 14.8, -0.04], ["Ir", 0.23, 1, 9, 2.48, 2.61, 14.5, -0.05], ["Ir", 0.47, 1, 11, 2.57, 2.78, 16.2, -0.01], ["Ir", 0.96, 1, 10, 2.67, 2.78, 17.3, 0.01], ["Ir", 0.89, 1, 10, 2.66, 2.75, 16.6, 0.02], ["Ir", 0.78, 1, 11, 2.58, 2.74, 15.4, -0.01], ["Ir", -1.18, 1, 10, 2.48, 2.73, 15.8, 0.01], ["Ir", -0.9, 1, 10, 2.57, 2.72, 15.7, -0.02], ["Ir", -1.7, 1, 10, 2.48, 2.69, 15.4, -0.03], ["Ir", -0.85, 1, 10, 2.55, 2.67, 14.6, -0.01], ["Ir", -0.84, 1, 10, 2.53, 2.63, 14.0, -0.01], ["Ir", "bulk", null, 12, 2.72, 2.72, 14.2, 0.0]]}, "r²SCAN_other_forms": [{"repeat_in_coincidence_cells": 1, "boundary_energy_J_m2": 1.893, "excess_volume_A3_per_A2": 0.35}, {"repeat_in_coincidence_cells": 1, "boundary_energy_J_m2": 1.981, "excess_volume_A3_per_A2": 0.39}], "r²SCAN_structure": {"about": "The relaxed bicrystal, in Cartesian Å. One boundary lies at z = 13.95, and the other at about 0.", "cell": [[4.709, 0.0, 0.0], [1.57, 16.463, 0.0], [0.0, 0.0, 27.901]], "atoms": ["Ir 0.80 1.66 0.23", "Ir 1.36 6.25 0.43", "Ir 2.11 10.86 0.44", "Ir 2.91 15.57 0.47", "Ir 2.27 3.74 0.78", "Ir 3.05 8.33 0.89", "Ir 3.85 12.99 0.96", "Ir 3.09 1.22 1.32", "Ir 3.76 5.84 1.67", "Ir 4.52 10.45 1.71", "Ir 5.32 15.07 1.75", "Ir 4.58 3.26 2.09", "Ir 5.33 7.92 2.26", "Ir 1.42 12.55 2.32", "Ir 0.70 0.68 2.59", "Ir 1.38 5.36 2.88", "Ir 2.16 10.00 2.95", "Ir 2.96 14.62 3.03", "Ir 2.21 2.82 3.35", "Ir 2.96 7.49 3.54", "Ir 3.76 12.12 3.62", "Ir 3.02 0.25 3.85", "Ir 3.76 4.90 4.13", "Ir 4.52 9.57 4.26", "Ir 5.32 14.20 4.37", "Ir 4.57 2.35 4.62", "Ir 5.33 7.01 4.84", "Ir 1.41 11.66 4.93", "Ir 2.22 16.27 5.13", "Ir 1.42 4.44 5.38", "Ir 2.19 9.11 5.53", "Ir 2.98 13.75 5.64", "Ir 2.21 1.90 5.91", "Ir 2.97 6.56 6.12", "Ir 3.76 11.22 6.24", "Ir 4.56 15.84 6.43", "Ir 3.76 4.00 6.67", "Ir 4.54 8.66 6.80", "Ir 5.34 13.32 6.93", "Ir 4.57 1.47 7.15", "Ir 0.62 6.10 7.37", "Ir 1.41 10.78 7.51", "Ir 2.21 15.41 7.73", "Ir 1.40 3.57 7.96", "Ir 2.18 8.22 8.09", "Ir 2.99 12.88 8.20", "Ir 2.22 1.03 8.45", "Ir 2.98 5.65 8.66", "Ir 3.78 10.31 8.78", "Ir 4.58 14.96 9.00", "Ir 3.76 3.11 9.24", "Ir 4.54 7.75 9.36", "Ir 5.33 12.44 9.49", "Ir 4.57 0.59 9.74", "Ir 0.61 5.20 9.97", "Ir 1.41 9.85 10.08", "Ir 2.24 14.52 10.28", "Ir 1.38 2.67 10.52", "Ir 2.15 7.30 10.62", "Ir 2.94 11.98 10.70", "Ir 2.20 0.14 11.05", "Ir 2.97 4.74 11.25", "Ir 3.78 9.39 11.34", "Ir 4.60 14.08 11.57", "Ir 3.73 2.22 11.87", "Ir 4.49 6.85 11.98", "Ir 5.27 11.51 12.07", "Ir 6.16 16.20 12.25", "Ir 0.69 4.26 12.60", "Ir 1.51 8.87 12.67", "Ir 2.35 13.53 12.77", "Ir 1.38 1.80 13.05", "Ir 2.13 6.44 13.10", "Ir 2.89 11.06 13.11", "Ir 5.47 14.80 14.18", "Ir 4.92 10.21 14.38", "Ir 4.16 5.60 14.39", "Ir 3.37 0.89 14.42", "Ir 4.01 12.72 14.73", "Ir 3.23 8.13 14.84", "Ir 2.43 3.48 14.91", "Ir 3.19 15.25 15.27", "Ir 2.52 10.62 15.62", "Ir 1.76 6.01 15.66", "Ir 0.96 1.39 15.70", "Ir 1.70 13.20 16.04", "Ir 0.95 8.54 16.21", "Ir 4.86 3.92 16.27", "Ir 5.58 15.78 16.54", "Ir 4.90 11.11 16.83", "Ir 4.12 6.46 16.90", "Ir 3.32 1.84 16.99", "Ir 4.07 13.64 17.30", "Ir 3.32 8.97 17.49", "Ir 2.52 4.34 17.57", "Ir 3.26 16.21 17.80", "Ir 2.52 11.57 18.08", "Ir 1.76 6.90 18.21", "Ir 0.95 2.27 18.32", "Ir 1.71 14.11 18.58", "Ir 0.95 9.45 18.79", "Ir 4.87 4.81 18.89", "Ir 4.06 0.20 19.08", "Ir 4.86 12.03 19.33", "Ir 4.09 7.35 19.48", "Ir 3.29 2.71 19.59", "Ir 4.06 14.56 19.86", "Ir 3.31 9.90 20.07", "Ir 2.52 5.25 20.19", "Ir 1.72 0.62 20.38", "Ir 2.52 12.46 20.62", "Ir 1.74 7.80 20.75", "Ir 0.94 3.14 20.88", "Ir 1.71 14.99 21.10", "Ir 5.66 10.36 21.32", "Ir 4.87 5.68 21.46", "Ir 4.07 1.05 21.68", "Ir 4.88 12.90 21.91", "Ir 4.10 8.24 22.04", "Ir 3.29 3.58 22.15", "Ir 4.06 15.43 22.40", "Ir 3.30 10.81 22.61", "Ir 2.50 6.15 22.73", "Ir 1.70 1.50 22.95", "Ir 2.51 13.35 23.19", "Ir 1.74 8.71 23.31", "Ir 0.95 4.03 23.44", "Ir 1.71 15.87 23.69", "Ir 5.66 11.27 23.92", "Ir 4.87 6.61 24.03", "Ir 4.04 1.95 24.23", "Ir 4.89 13.79 24.47", "Ir 4.13 9.16 24.57", "Ir 3.34 4.49 24.65", "Ir 4.08 16.33 25.00", "Ir 3.31 11.72 25.20", "Ir 2.50 7.07 25.29", "Ir 1.68 2.38 25.52", "Ir 2.55 14.24 25.82", "Ir 1.79 9.62 25.93", "Ir 1.01 4.95 26.02", "Ir 0.12 0.26 26.20", "Ir 5.59 12.21 26.55", "Ir 4.77 7.59 26.62", "Ir 3.93 2.93 26.72", "Ir 4.90 14.67 27.00", "Ir 4.15 10.03 27.05", "Ir 3.39 5.40 27.06"]}, "run_times": ["search for the boundary's low forms, on the learned potential NEP89 (in LAMMPS) and the learned potential PET-MAD, 2 runs: 1,468 to 1,544 s each on 16 vCPUs (AMD EPYC).", "r²SCAN relaxation of the bulk, in our DFT code (1 atoms): 14 s on 16 vCPUs (AMD EPYC).", "r²SCAN relaxation of one form of the boundary, with single points of it and of the perfect crystal, in our DFT code, 3 runs (148 to 150 atoms): 499 to 701 s each on 32 vCPUs (AMD EPYC).", "r²SCAN single points of the bicrystal and the perfect crystal, in our DFT code, in which at least one calculation stopped for want of memory, 3 runs: 2,414 to 3,038 s each on 32 vCPUs (Intel Xeon).", "r²SCAN single points of the bicrystal and the perfect crystal, in our DFT code (148 atoms): 2,095 s on 32 vCPUs (AMD EPYC).", "search for the weakest cut, on the learned potential PET-MAD (148 atoms): 121 s on 16 vCPUs (Intel Xeon).", "r²SCAN relaxation and single point of the cleaved cell, in our DFT code, in which at least one calculation stopped for want of memory, 2 runs (148 atoms): 2,174 to 2,470 s each on 32 vCPUs (Intel Xeon).", "r²SCAN relaxation and single point of the cleaved cell, in our DFT code, 2 runs (148 atoms): 196 to 231 s each on one H100.", "PBEsol relaxation of the bulk, in our DFT code (1 atoms): 16 s on 16 vCPUs (AMD EPYC).", "PBEsol single points of the bicrystal and the perfect crystal, in our DFT code (148 atoms): 524 s on 32 vCPUs (AMD EPYC).", "PBEsol single point of the cleaved cell, in our DFT code (148 atoms): 1,308 s on 32 vCPUs (AMD EPYC).", "RPBE relaxation of the bulk, in our DFT code (1 atoms): 12 s on 16 vCPUs (AMD EPYC).", "RPBE single points of the bicrystal and the perfect crystal, in our DFT code (148 atoms): 1,204 s on 32 vCPUs (Intel Xeon).", "RPBE single point of the cleaved cell, in our DFT code (148 atoms): 2,073 s on 32 vCPUs (AMD EPYC 9755).", "r²SCAN single points of the bicrystal and the perfect crystal, in our DFT code, 2 runs (148 to 150 atoms): 123 to 132 s each on one H100.", "search for the perfect crystal's weakest flat cut, on the learned potential PET-MAD (77 atoms): 39 s on 8 vCPUs (AMD EPYC).", "r²SCAN relaxation and single point of the cleaved cell, in our DFT code (77 atoms): 2,145 s on 16 vCPUs (Intel Xeon)."]}